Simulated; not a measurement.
{"material": "amorphous As₃₆Sb₁₁S₅₃", "family": "chalcogenide glasses", "design": {"Ge": 0, "As": 36, "Sb": 11, "Si": 0, "Ga": 0, "chalcogens": {"S": 100}}, "nominal_atomic_percent": {"As": 36, "Sb": 11, "S": 53.0}, "method": "One small cell of this glass, which a learned potential quenched from the melt. r²SCAN-D3 in the DFT code relaxed the atoms without spin, in a cell whose volume the potential had set, and HSE06 was run on the result. A gap lies between a cell's highest filled and lowest empty levels at Γ. The gap without tail states leaves about four orbitals per hundred atoms out of each band. The formation energy is from the elements' crystals, with no correction. The quench is many orders of magnitude faster than any real melt's, and the glass has no hydrogen or pores, so a deposited film may be denser or lighter. This composition may crystallise or unmix when it is really melted. In tests r²SCAN-D3 lowered the potential's resting cells by 20 to 75 meV/atom, so the potential's structures are approximate. No glass with Sb and without Ge was compared with measurements. In such selenides this potential has given Sb four Se at 2.72 Å, where measured Ge–Ga–Sb–Se glasses have three at 2.58 Å, so this network may be its artefact.", "check_against_measurements": "None of these values has been checked against measurements.", "atoms_in_the_cell": {"As": 29, "S": 43, "Sb": 9}, "shows_crystalline_order": false, "formation_energy_ev_per_atom": -0.087, "r2scan_gap_ev": 0.851, "r2scan_gap_without_tail_states_ev": 1.776, "hse06_gap_ev": 1.254, "hse06_gap_without_tail_states_ev": 2.293, "relaxation": {"converged": true, "steps": 12, "energy_change_ev": -1.444, "largest_force_left_ev_per_angstrom": 0.038}, "structure_from_the_learned_potential": {"cubic_cell_side_angstrom": 13.129, "positions_angstrom": {"As": [[3.547, 8.634, 11.095], [6.348, 3.609, 0.165], [1.364, 7.472, 9.86], [0.814, 1.001, 2.21], [4.968, 3.702, 2.268], [6.67, 7.007, 12.001], [5.497, 4.89, 8.476], [11.438, 5.551, 3.968], [4.148, 9.126, 4.602], [8.816, 10.048, 12.471], [4.771, 11.458, 8.835], [6.502, 8.88, 2.079], [5.559, 1.322, 12.536], [8.135, 2.702, 3.301], [6.367, 9.394, 12.764], [7.482, 11.226, 4.788], [11.115, 4.157, 7.863], [9.541, 9.21, 6.112], [2.026, 7.893, 7.451], [2.581, 11.336, 0.201], [9.228, 3.727, 9.915], [2.879, 5.687, 6.51], [0.744, 8.341, 4.244], [3.126, 0.039, 1.905], [3.14, 4.096, 8.424], [0.543, 4.928, 1.564], [4.965, 6.928, 1.82], [5.967, 2.81, 7.146], [12.481, 2.328, 5.059]], "S": [[3.497, 7.206, 3.539], [3.881, 12.509, 10.626], [6.419, 12.715, 6.135], [13.062, 4.032, 6.418], [6.334, 12.87, 0.796], [1.729, 6.236, 0.147], [6.881, 11.369, 9.582], [2.105, 10.098, 4.83], [13.028, 12.491, 3.427], [0.195, 5.485, 9.994], [5.942, 2.078, 3.476], [9.929, 4.942, 11.634], [9.806, 8.108, 12.965], [7.272, 9.269, 5.973], [4.57, 6.612, 11.172], [7.636, 7.402, 10.017], [11.797, 6.179, 1.806], [11.921, 9.341, 3.786], [10.17, 1.814, 10.537], [0.047, 7.751, 6.39], [9.642, 11.394, 5.477], [8.39, 3.243, 1.043], [1.552, 9.7, 1.367], [0.78, 12.394, 12.492], [10.449, 6.272, 7.435], [4.364, 9.194, 9.087], [13.018, 3.487, 13.052], [9.253, 6.076, 3.954], [8.962, 0.623, 3.169], [11.462, 11.998, 9.895], [9.774, 9.544, 8.353], [1.376, 2.302, 3.998], [12.905, 9.0, 10.303], [5.065, 6.281, 6.734], [11.313, 3.361, 3.365], [3.73, 2.339, 7.134], [9.511, 3.247, 6.523], [3.488, 1.655, 0.35], [4.857, 10.289, 2.752], [0.748, 1.575, 9.81], [9.156, 10.924, 1.388], [6.569, 1.69, 8.999], [6.232, 5.449, 2.983]], "Sb": [[7.972, 12.965, 8.042], [1.42, 12.336, 10.101], [12.467, 10.714, 1.784], [8.76, 0.197, 0.757], [12.134, 10.252, 8.264], [10.048, 7.213, 10.645], [1.694, 4.381, 11.642], [11.711, 1.042, 8.721], [8.46, 5.464, 6.225]]}}, "structure_relaxed_by_dft": {"cubic_cell_side_angstrom": 13.129, "positions_angstrom": {"As": [[4.08, 8.804, 11.462], [6.277, 3.597, 0.207], [1.445, 7.453, 9.78], [0.835, 1.018, 2.135], [4.977, 3.673, 2.35], [6.877, 6.919, 12.092], [5.381, 4.931, 8.26], [11.672, 5.54, 4.034], [4.093, 9.064, 4.519], [8.816, 10.028, 12.533], [4.808, 11.447, 8.901], [6.414, 8.766, 2.081], [5.533, 1.383, 12.379], [8.109, 2.66, 3.283], [6.342, 9.292, 12.776], [7.498, 11.322, 4.754], [10.657, 3.946, 8.305], [9.586, 9.296, 6.031], [2.033, 7.818, 7.397], [2.615, 11.287, 0.295], [8.919, 3.692, 10.15], [2.643, 5.618, 6.369], [0.708, 8.497, 4.435], [3.145, 0.091, 1.867], [3.023, 3.97, 8.185], [0.608, 4.927, 1.565], [4.905, 6.739, 1.908], [5.893, 2.91, 6.877], [12.638, 2.28, 5.077]], "S": [[3.287, 7.255, 3.345], [3.818, 12.446, 10.663], [6.411, 12.771, 6.089], [0.015, 3.758, 6.575], [6.373, 12.909, 0.571], [1.738, 6.233, 0.085], [6.924, 11.57, 9.664], [2.164, 10.215, 4.892], [13.073, 12.417, 3.297], [0.151, 5.625, 9.851], [5.953, 1.967, 3.368], [10.162, 4.927, 11.613], [9.616, 8.035, 13.072], [7.329, 9.298, 5.93], [4.683, 6.638, 11.414], [7.72, 7.313, 10.046], [12.029, 6.38, 1.927], [11.915, 9.446, 3.833], [9.848, 1.69, 10.597], [13.047, 7.98, 6.564], [9.689, 11.466, 5.332], [8.303, 3.124, 1.0], [1.551, 9.635, 1.404], [0.81, 12.242, 12.446], [10.388, 6.129, 7.771], [4.682, 9.188, 9.353], [13.006, 3.489, 13.071], [9.468, 6.188, 4.071], [9.064, 0.621, 3.193], [11.484, 12.03, 10.032], [9.854, 9.602, 8.286], [1.53, 2.125, 3.976], [0.046, 9.194, 10.132], [4.864, 6.278, 6.52], [11.447, 3.418, 3.356], [3.679, 2.45, 6.631], [9.407, 3.181, 6.56], [3.405, 1.52, 0.125], [4.853, 10.255, 2.707], [0.702, 1.643, 9.871], [8.948, 10.883, 1.461], [6.347, 1.797, 8.802], [6.275, 5.404, 3.117]], "Sb": [[7.875, 0.037, 8.042], [1.376, 12.364, 10.069], [12.466, 10.645, 1.721], [8.786, 0.201, 0.76], [12.167, 10.395, 8.182], [10.118, 7.169, 10.656], [1.564, 4.389, 11.586], [11.639, 1.097, 8.888], [8.53, 5.486, 6.207]]}}, "run_times": ["a learned potential's quench at 0.5 K/ps in LAMMPS, 4 melts to a run, 4 runs (400 atoms): 5,968 to 6,995 s each on 4 vCPUs (AMD EPYC).", "a learned potential's quench of 6 small cells in LAMMPS (81 atoms): 404 s on 4 vCPUs (AMD EPYC).", "r²SCAN-D3 relaxation, 6 runs (80 to 81 atoms): 146 to 470 s each on 16 vCPUs (Intel Xeon).", "r²SCAN-D3 single point, 6 runs (80 to 81 atoms): 9 to 24 s each on 16 vCPUs (Intel Xeon).", "HSE06 single point, 6 runs (80 to 81 atoms): 27 to 43 s each on 16 vCPUs (Intel Xeon)."]}